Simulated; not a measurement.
{"formula": "LaOs4Sb12", "space_group": "Im-3", "property": "the elastic constants, and the bulk, shear and Young's moduli, in a hybrid", "method": {"name": "small strains in a hybrid, starting from the crystal as relaxed in B3LYP", "program": "dft", "run_in": "B3LYP", "in_general": "The crystal is strained slightly along each independent direction, in the hybrid that relaxed it and its own magnetic order. Each cell's atoms are relaxed on a coarse k-mesh, and r²SCAN's change of stress on a fine one corrects for that, except in a magnetic or correlated insulator, or where a strain nearly closes r²SCAN's gap. The moduli are Hill's means at 0 K. The DFT code relaxes the crystal and each strained cell's atoms, and gives the stresses. Our own scripts combine them and fit the constants.", "caveats": ["Those differ slightly, which adds to the error of any difference between the runs, and can by itself fail a check."]}, "caution": "Some of these results are doubtful; see the notes after them.", "structure": {"cell": {"a": 9.48}, "sites": [["La", "2a", 0, 0, 0], ["Os", "8c", 0.25, 0.25, 0.25], ["Sb", "24g", 0, 0.1561, 0.3393]], "relaxed_in": "B3LYP", "starting_structure": "a calculated one from the Materials Project"}, "values": {"bulk_modulus_in_GPa": null, "shear_modulus_in_GPa": null, "Young's_modulus_in_GPa": null}, "notes_on_the_results": {"notes": ["There are no reliable elastic constants in B3LYP. A strained cell lies 1.3 meV per atom lower than it would if its stress were linear in the strain, so the stresses give no reliable elastic constants. That can happen where a strain lets an open shell's orbitals or spins settle into another state, or where the crystal is near an instability.", "A linear fit to the stresses all the same gives, in GPa, C₁₁ = 200, C₁₂ = 47.7, C₄₄ = 46.5 (atoms relaxed under strains of about 2%). Hill's mean of those gives a bulk modulus of 98.6 GPa and a shear modulus of 56.7 GPa. These numbers may be far off, and don't count as results."]}, "run_times": {"this_calculation": ["r²SCAN relaxation in a fixed cell for the elastic constants, 5 runs (17 atoms, 7×7×7 k-mesh, spin-polarised): from 2.6 min (4 steps) to 12 min (5 steps) on 16 vCPUs, summing to 27 min.", "B3LYP relaxation in a fixed cell for the elastic constants, 6 runs (17 atoms, 2×2×2 k-mesh, spin-polarised): from 4.2 min to 14 min (both of those: 4 steps) on 16 vCPUs, summing to 57 min.", "r²SCAN single point for the elastic constants, 5 runs (17 atoms): from 5 s (2×2×2 k-mesh) to 10 s (3×3×3 k-mesh) on 4 vCPUs (AMD EPYC), summing to 40 s.", "r²SCAN single point for the elastic constants, 3 runs (17 atoms, 7×7×7 k-mesh): 7 to 67 s each on 16 vCPUs, summing to 2.1 min.", "B3LYP single point for the elastic constants, 2 runs (17 atoms, 3×3×3 k-mesh): 78 to 83 s each on 32 vCPUs (AMD EPYC).", "Together these used 24 vCPU-hours."]}}